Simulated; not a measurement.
{"formula": "C4H9N", "space_group": "P2_1/c", "property": "electric field gradients and quadrupole couplings", "method": {"name": "r²SCAN+rVV10", "program": "dft", "known_error": "In our tests on 74 crystals, 83 quadrupole couplings of various elements lay typically 10% from the measured ones, and within 25% four times in five, though small ones can be far off."}, "notes": ["The gradients are for atoms at rest. Vzz is the tensor's principal value of largest size. A coupling is the size of eQVzz/h, for the isotope's tabulated quadrupole moment Q (Stone, IAEA, INDC(NDS)-0833, 2021). A site's number counts its element's sites in the structure's order.", "Our tests had no ²H, and no ¹⁴N in a molecule. Where water or a CH₃, NH₃ or NH₄ group turns, a measured coupling is an average, and can be far smaller.", "The remaining notes are on the crystal's structure and ground state.", "In a crystal of molecules, the gap in r²SCAN+rVV10 was typically 35 to 45% narrower than by G₀W₀ in our tests."], "structure": {"cell": {"a": 8.429, "b": 5.148, "c": 10.277, "beta": 111.3}, "sites": [["C", "4e", 0.1484, 0.1973, 0.1984], ["C", "4e", 0.1731, 0.2383, 0.5601], ["C", "4e", 0.2693, 0.5336, 0.759], ["C", "4e", 0.3068, 0.0627, 0.0532], ["H", "4e", 0.0165, 0.1502, 0.1832], ["H", "4e", 0.0547, 0.251, 0.4694], ["H", "4e", 0.1857, 0.1379, 0.7698], ["H", "4e", 0.2001, 0.7175, 0.7285], ["H", "4e", 0.2217, 0.0407, 0.563], ["H", "4e", 0.2434, 0.6065, 0.4914], ["H", "4e", 0.3276, 0.5309, 0.8729], ["H", "4e", 0.3944, 0.1407, 0.0066], ["H", "4e", 0.4803, 0.13, 0.2454], ["N", "4e", 0.4009, 0.5214, 0.6971]], "relaxed_in": "r²SCAN+rVV10", "starting_structure": "a measured one from the Crystallography Open Database"}, "values": {"sites": {"C1": {"Vzz_1e21_V_per_m2": 0.71, "asymmetry": 0.75}, "C2": {"Vzz_1e21_V_per_m2": 0.69, "asymmetry": 0.66}, "C3": {"Vzz_1e21_V_per_m2": 1.87, "asymmetry": 0.3}, "C4": {"Vzz_1e21_V_per_m2": 1.91, "asymmetry": 0.32}, "H1": {"Vzz_1e21_V_per_m2": 2.81, "asymmetry": 0.01, "isotope": "2H", "quadrupole_coupling_size_MHz": 0.194, "highest_NQR_line_MHz": 0.146}, "H2": {"Vzz_1e21_V_per_m2": 2.8, "asymmetry": 0.01, "isotope": "2H", "quadrupole_coupling_size_MHz": 0.194, "highest_NQR_line_MHz": 0.146}, "H3": {"Vzz_1e21_V_per_m2": 2.81, "asymmetry": 0.02, "isotope": "2H", "quadrupole_coupling_size_MHz": 0.194, "highest_NQR_line_MHz": 0.147}, "H4": {"Vzz_1e21_V_per_m2": 2.7, "asymmetry": 0.03, "isotope": "2H", "quadrupole_coupling_size_MHz": 0.187, "highest_NQR_line_MHz": 0.142}, "H5": {"Vzz_1e21_V_per_m2": 2.78, "asymmetry": 0.02, "isotope": "2H", "quadrupole_coupling_size_MHz": 0.192, "highest_NQR_line_MHz": 0.145}, "H6": {"Vzz_1e21_V_per_m2": 2.7, "asymmetry": 0.04, "isotope": "2H", "quadrupole_coupling_size_MHz": 0.187, "highest_NQR_line_MHz": 0.142}, "H7": {"Vzz_1e21_V_per_m2": 2.77, "asymmetry": 0.03, "isotope": "2H", "quadrupole_coupling_size_MHz": 0.192, "highest_NQR_line_MHz": 0.145}, "H8": {"Vzz_1e21_V_per_m2": 2.76, "asymmetry": 0.04, "isotope": "2H", "quadrupole_coupling_size_MHz": 0.191, "highest_NQR_line_MHz": 0.145}, "H9": {"Vzz_1e21_V_per_m2": 2.88, "asymmetry": 0.16, "isotope": "2H", "quadrupole_coupling_size_MHz": 0.199, "highest_NQR_line_MHz": 0.157}, "N": {"Vzz_1e21_V_per_m2": -9.24, "asymmetry": 0.37, "Vzz_axis": "at 61° to the line to its nearest atom, an H", "isotope": "14N", "quadrupole_coupling_size_MHz": 4.57, "highest_NQR_line_MHz": 3.84}}}, "ground_state": {"method": "r²SCAN+rVV10", "program": "dft", "energy_above_hull_meV_per_atom": 102, "magnetic_order": "none"}, "notes_on_the_results": {"notes": ["By Löwdin's projections, N's p orbital along the axis of Vzz holds 1.69 electrons, and the two across it 1.19 each on average. These counts move charge from anions to cations, so they compare only between sites with like neighbours, and to about 0.03 electron. In our tests such counts followed large changes of a gradient, but not always those of about 10%.", "The remaining notes are on the crystal's structure and ground state.", "Its volume ends 8% smaller than in the measured structure from which it began. The calculation leaves out thermal and zero-point expansion."]}, "run_times": {"this_property": ["r²SCAN+rVV10 single point with electric field gradients (56 atoms, 96 k-points): 12 s on 16 vCPUs (AMD EPYC).", "r²SCAN+rVV10 single point (56 atoms, 96 k-points): 18 s on 16 vCPUs (AMD EPYC).", "Together these used 8.0 vCPU-minutes."]}}